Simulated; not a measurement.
{"formula": "LaAuBi2", "space_group": "P4/nmm", "property": "surface energy and work function", "of": {"face": "(1 0 1)", "termination": "Bi, with AuBi at 0.76 Å beneath it as cut"}, "method": {"name": "r²SCAN+rVV10 on a slab", "program": "dft", "known_error": "In our r²SCAN tests, work functions were 0.2 eV too low on average and up to 0.7 (37 faces of 16 crystals), and five elements' mean surface energies within 21% of measurement; compounds' are untested."}, "notes": ["The surface stress is rough: in our test on one face of a metal, it went from 0.8 to 1.9 N/m with the mesh and the thickness.", "The slab is bare and stoichiometric. A learned potential (PET-OMat) chose its cut and starting positions, from which r²SCAN+rVV10 relaxed it. A reconstruction may have been missed, and no other thickness was tried.", "The values leave out spin–orbit coupling."], "caution": "The crystal's structure or ground state is in some doubt; see the notes after the results.", "values": {"surface_energy_J_per_m2": 0.79, "work_function_eV": 4.11, "tensile_surface_stress_averaged_over_directions_N_per_m": 0.3, "outer_atoms_move_out_from_slab_middle_A": {"Bi": 0.01}}, "structure": {"origin_choice": 2, "cell": {"a": 4.67, "c": 10.137}, "sites": [["La", "2c", 0.25, 0.25, 0.2373], ["Au", "2a", 0.75, 0.25, 0], ["Bi", "2b", 0.75, 0.25, 0.5], ["Bi", "2c", 0.25, 0.25, 0.8199]], "relaxed_in": "r²SCAN+rVV10", "starting_structure": "a calculated one from the Materials Project", "slab": {"atoms": 24, "thickness_A": 12.7, "surface_cell": {"a": 4.67, "b": 11.16, "gamma": 90.0}}}, "ground_state": {"method": "r²SCAN+rVV10", "program": "dft", "energy_above_hull_meV_per_atom": 54, "magnetic_order": "none"}, "notes_on_the_results": {"notes": ["The cut breaks 11.5 La–Bi (3.35 to 3.54 Å), 3.8 Au–Au (3.30 Å), 3.8 Au–Bi (2.96 Å), 3.8 Bi–Bi (3.30 Å) and 3.8 La–Au (3.35 Å) bonds per nm², for the two new faces together.", "The remaining notes are on the crystal's structure and ground state.", "Learned potentials relaxed some other structures of this formula and put them higher, and DFT didn't calculate them, so one may still be lower."]}, "run_times": {"this_property": ["The learned potential PET-OMat, first guess at the structure, which DFT may not use (8 atoms): 11 s on 4 vCPUs (Intel Xeon).", "The learned potential PET-OMat, screening and relaxations of candidate slabs, 3 runs (at most 112 atoms): from 22 s (1 face) to 3.6 min (12 faces) on 16 vCPUs, summing to 4.5 min.", "r²SCAN+rVV10 relaxation in a fixed cell (16 atoms, 64 k-points, cell with vacuum, 5 steps): 26 s on 16 vCPUs (AMD EPYC).", "r²SCAN+rVV10 single point, 3 runs: from 17 s (8 atoms, 1,008 k-points) to 66 s (8 atoms, 960 k-points) on 4 vCPUs, summing to 2.1 min.", "r²SCAN+rVV10 relaxation in a fixed cell, 2 runs (24 atoms, 32 k-points, cell with vacuum, 7 steps): 81 s to 1.9 min each on 16 vCPUs (Intel Xeon).", "r²SCAN+rVV10 single point, 3 runs: from 27 s (8 atoms, 1,008 k-points) to 52 s (24 atoms, 60 k-points, cell with vacuum) on 16 vCPUs (Intel Xeon), summing to 2.2 min.", "Together these used 2.9 vCPU-hours.", "These runs were for 3 cuts of its faces together."]}}